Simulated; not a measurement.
{"formula": "ScWN3", "space_group": "P2_1/m", "property": "point defect", "of": {"defect": "C on N's site", "site": ["N", "2e", 0.6291, 0.25, 0.1129]}, "method": {"name": "r²SCAN supercell at one k-point, searched from several starting structures in PBEsol, relaxed in VASP, given its energies by single points in our DFT code, corrected for its size, and set against HSE06's band edges", "program": "VASP 6.6.1 for the supercells' structures, with our DFT code for their energies, our DFT code for the band edges and the permittivity, and pydefect 0.10.1 for the correction", "known_error": "Twenty-four acceptors' levels were 0.26 eV from measured ones on average, and mostly too deep; formation energies were 0.5 eV off for Schottky and Frenkel pairs, nearly all in halides, and a like calculation of neutral oxygen vacancies was 0.8 eV off. All those tests but the oxygen vacancies' had VASP's energies for the supercells, and not our DFT code's. The cells weren't relaxed again in our DFT code, which would usually change the energies only slightly. A capture's relaxation and emission peak are more sensitive to that."}, "notes": ["The remaining notes are on the crystal's structure and ground state.", "The gap in r²SCAN is typically 20 to 30% too narrow, by our tests."], "caution": "Some of these results are doubtful; see the notes after them.", "values": {"host_band_gap_eV": 2.58, "stable_charges": null, "transition_levels": [{"charges": "+3/+2", "above_valence_band_eV": null, "below_conduction_band_eV": null}, {"charges": "+2/0", "above_valence_band_eV": null, "below_conduction_band_eV": null}, {"charges": "0/-1", "above_valence_band_eV": null, "below_conduction_band_eV": null}], "formation_energy_with_fermi_level_at_valence_band_top_eV": {"+3": null, "+2": null, "+1": null, "0": 3.82, "-1": 4.81}, "formation_energy_with_fermi_level_in_mid_gap_eV": 3.51, "growth_for_these_energies": {"chemical_potentials_from_elements_at_0_K_eV": {"C": -0.26, "N": 0.0}, "in_equilibrium_with": ["solid ScN from the Materials Project", "solid Sc₂(CN₂)₃ from the Materials Project"]}, "unpaired_electrons": {"+3": null, "+2": null, "0": 1, "-1": 0}, "capture_of_a_carrier": {"charge_before": 0, "captures": "electron", "zero_phonon_line_eV": 1.6, "relaxation_energy_eV": null, "mean_phonon_energy_meV": null, "huang_rhys_factor": null, "classical_barrier_to_nonradiative_capture_eV": null, "emission_peak_if_radiative_eV": null, "emission_width_at_300_K_eV": null}}, "structure": {"cell": {"a": 5.319, "b": 3.466, "c": 7.907, "beta": 107.91}, "sites": [["Sc", "2e", 0.0291, 0.25, 0.3276], ["W", "2e", 0.4823, 0.25, 0.8165], ["N", "2e", 0.2062, 0.25, 0.606], ["N", "2e", 0.6291, 0.25, 0.1129], ["N", "2e", 0.783, 0.25, 0.759]], "relaxed_in": "r²SCAN", "starting_structure": "a calculated one from the Open Quantum Materials Database"}, "ground_state": {"method": "r²SCAN", "program": "our DFT code", "energy_above_hull_meV_per_atom": 4, "magnetic_order": "none"}, "notes_on_the_results": {"notes": ["Charges from +3 to −1 were calculated, in a supercell of 80 atoms whose images lie 10.6 Å apart. There, at one mean-value k-point, away from Γ, VASP relaxed 17 defect structures with PBEsol, and then, with r²SCAN, the best at each charge that the defect held. A relaxation stops, often at its first step in the second functional, once it is predicted to gain under 4 meV more in the first or 8 meV in the second, and that gain is counted. One that runs out of steps may have up to 50 meV left. The size correction (after Kumagai and Oba) uses a static permittivity of 14 to 24 by axis. Of three sites it is on the one that is lowest at a charge of −1, by 0.66 and 0.69 eV in PBEsol. Its other charges were started only there, and on another site its levels may differ.", "Aligned by the mean electrostatic potential, HSE06's valence-band top lies 0.43 eV below r²SCAN's, and its conduction-band bottom 0.34 eV above r²SCAN's, whose gap is 1.81 eV with the supercell's settings. These values leave out spin–orbit coupling, which hardly changes the ground state's gap. Unless it is said below, a deep level stays put while those edges move, so its depth changes by that edge's shift.", "The formation energies and levels are from single points in our DFT code with r²SCAN, at the same k-point, on the structures that VASP relaxed: the perfect cell's and the defect's at charges of +3, +2, +1, 0 and −1, and also as the trapped hole distorts it. The elements' energies are our DFT code's too, as the chemical potentials are. The structures, the spins, the orbitals that decide which states count and the relaxation that follows a capture are VASP's. So are r²SCAN's own gap and band edges above.", "A charge between +2 and 0 may be stable too.", "At a charge of −1, it has 3 W at 1.98 to 2.17 Å and 1 Sc at 2.27 Å, where N had 3 W at 1.97 to 2.23 Å and 1 Sc at 2.28 Å. At a charge of 0, with one unpaired electron, it has 3 W at 1.99 to 2.27 Å and 1 Sc at 2.32 Å, where N had 3 W at 1.97 to 2.23 Å and 1 Sc at 2.28 Å. At a charge of +2, with one unpaired electron and 53% of the atoms' spin on one C and one N, it has 1 N at 1.45 Å and 2 W at 1.99 to 2.22 Å, where N had 3 W at 1.97 to 2.23 Å and 1 Sc at 2.28 Å (of which 1 Sc is now 2.88 Å away and 1 W is now 2.20 Å away), and lies 0.6 Å off the site. At a charge of +3, it has 1 N at 1.36 Å and 2 W at 2.00 to 2.27 Å, where N had 3 W at 1.97 to 2.23 Å and 1 Sc at 2.28 Å (of which 1 Sc is now 3.09 Å away and 1 W is now 2.25 Å away), and lies 0.7 Å off the site.", "By these energies the crystal can't form from N₂ at 1000 K and 1 bar (−1.03 eV for N), so, of the growths that its competing phases allow, the one that needs the least of that gas is taken, whether or not it is the best. These energies put the crystal 3 meV per atom above its competing phases of other formulas, which is within the functional's error, so it is taken as level with them, which narrows the chemical potentials' range or fixes them.", "At a charge of 0 the defect can capture an electron from the conduction-band bottom, which frees 1.60 eV. The energy that the atoms then give to phonons is too sensitive to the small forces that were left on the initial structure, so it isn't given, and nor is what follows from it. Any error in HSE06's gap passes into these energies.", "Only the nearest neighbours are listed, so longer bonds may be left out. HSE06 often makes so wide a gap too narrow, by a few tenths of an eV or, in the widest, by over 2 eV, so levels may lie further from one edge or both than is given, and one just inside the true gap may be missed. The edges' error also passes into the formation energies of charged states, and of those with a shallow or localised carrier.", "With two or more holes, this defect may have a lower structure than the search found, since the atoms around it can then bond or move in more ways than were tried. So the values that this is likeliest to change aren't given, and the others are for the structures that were found."]}, "run_times": {"this_property": ["Our DFT code, r²SCAN single point (10 atoms, 72 k-points): 7 s on 4 vCPUs (AMD EPYC).", "Our DFT code, HSE06 single point with band energies (10 atoms, 72 k-points, bands at 4 k-points): 72 s on 16 vCPUs (AMD EPYC).", "Our DFT code, r²SCAN single point with band energies (10 atoms, 150 k-points, bands at 4 k-points): 8 s on 4 vCPUs (AMD EPYC).", "Our DFT code, r²SCAN DFPT Γ-point phonons, permittivity and Born charges with their ground state (10 atoms, 120 k-points, further k-points of its own for the field's response): 31 s on 16 vCPUs (AMD EPYC).", "pydefect, finite-size charge corrections, 27 runs: 2 to 5 s each on 4 vCPUs, summing to 77 s.", "Our DFT code, r²SCAN single point, 7 runs (80 atoms, 1 k-point): from 28 s (charged cell) to 2.3 min (spin-polarised, charged cell) on 4 vCPUs (Intel Xeon), summing to 6.3 min.", "Our DFT code, r²SCAN single point with band energies (10 atoms, 150 k-points, bands at 18 k-points): 17 s on 4 vCPUs (Intel Xeon).", "Its runs, timed or not, include those on the perfect crystal, and any on an element, but not those behind its hull of competing phases."]}}